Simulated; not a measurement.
{"formula": "BaNiCo2Cl8", "space_group": "P-3", "property": "magnetic ground state among collinear orders", "method": {"name": "r²SCAN+U (U = 2.4 eV on Ni and 2.3 eV on Co)", "program": "dft", "known_error": "On oxides and halides with a U in our tests, it told rightly whether a magnet has a net moment or is an antiferromagnet in 158 of 184, missed measured ordered moments by 0.3 μB on average, and gave an order to 10 of 11 that really have none. Its competing phases and elements may have used any of our builds. Put on one zero, their energies agreed within 0.13 meV per atom in nine of ten, but about one magnetic run in fifty ended in another state."}, "notes": ["The moments are spins alone, and a site's is that within a sphere whose radius is about 0.4 of its atom's shortest bond.", "A label such as Cl1 counts that element's sites, in the structure's order.", "In our tests on five chlorides and bromides, the gap in r²SCAN with a U was up to 1.5 eV too narrow."], "caution": "Some of these results are doubtful; see the notes after them.", "values": {"magnetic_order": "ferrimagnetic", "kind_of_order_is_decided_in_this_method": true, "net_moment_μB_per_formula_unit": 4.0, "magnetisation_T": 0.16, "site_moments_μB": {"Ni": -1.66, "Co": 2.57, "Cl1": 0.05}, "list_of_orders": [{"order": "the ground state's order (spins opposed in all of the Co–Ni pairs at 4.07 Å and none of the Co–Co pairs at 5.92 Å)", "energy_meV_per_magnetic_atom": -18.8}, {"order": "spins opposed in all of the Co–Ni pairs at 4.07 Å and all of the Co–Co pairs at 5.92 Å", "energy_meV_per_magnetic_atom": -18.0}, {"order": "spins opposed in 2/3 of the Co–Ni pairs at 4.07 Å and 2/3 of the Co–Co pairs at 5.92 Å", "energy_meV_per_magnetic_atom": -12.2}, {"order": "parallel spins", "energy_meV_per_magnetic_atom": 0}]}, "structure": {"cell": {"a": 6.21, "c": 8.582}, "sites": [["Ba", "1a", 0, 0, 0], ["Ni", "1b", 0, 0, 0.5], ["Co", "2d", "1/3", "2/3", 0.2748], ["Cl", "2d", "1/3", "2/3", 0.0104], ["Cl", "6g", 0.0168, 0.3157, 0.6702]], "relaxed_in": "r²SCAN+U (U = 2.4 eV on Ni and 2.3 eV on Co)", "starting_structure": "a calculated one from the Alexandria database"}, "ground_state": {"method": "r²SCAN+U", "program": "dft", "energy_above_hull_meV_per_atom": 60}, "notes_on_the_results": {"notes": ["By their coarse meshes of k-points, the list's energies can be several meV off.", "Spins are opposed in all of the Co–Ni pairs at 4.07 Å and in none of the Co–Co pairs at 5.27 Å.", "This is the lowest state found from 11 collinear starts. The list's distances and energies, per Ni or Co atom, are from rougher runs with fewer k-points, on the structure relaxed from parallel spins. With the full k-points, and relaxed only where that promised a gain, this state lies 18.7 meV per Ni or Co atom below parallel spins. Relaxing this order promised next to no gain, so its structure is the one to which the parallel start relaxed. The list leaves out further states, from −12.0 up.", "The electrons with a U may settle in several states, and this is the lowest that a search found in this cell."]}}